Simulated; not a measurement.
{"formula": "C11H10AgF3N6O3S", "space_group": "P-1", "property": "orbital make-up of the electronic states", "method": {"name": "r²SCAN+rVV10, with Löwdin's projections of the states", "program": "our DFT code", "known_error": "In our tests on 61 crystals, our DFT code and VASP agreed within 0.05 eV on a centre and 1 point on a share nine times in ten, but another choice of orbitals often changes a share by 10 to 60% of itself, and typically moves a centre by 0.1 eV, or by 0.3 for an early metal's d and 0.7 for a metal's p."}, "notes": ["Our DFT code projects the states on free atoms' orbitals, made orthogonal by Löwdin's method, and our own script averages over energy, so counts and shares are approximate.", "A shell's centre is the mean energy of the middle 80% of its filled states, over all its element's atoms, and its marks are the means around their 10% and 90% points. Its count includes its share of the bonds, so a formally empty shell has one too.", "Energies are from the valence-band top, and states are counted down to −12 eV. A shell may have gaps between its marks, so its centre is a mean and needn't be a level. Weight in a distant band can pull a mark far out, and the centre too.", "The shares of the highest filled and the lowest empty state are means over any states that are degenerate with them. Those within 0.3 eV can differ, since a flatter band nearby can outweigh that state.", "The rest of the states lies in shells that aren't named, such as most elements' outer s, or in no orbital, as between the atoms. Most metals' empty p shells aren't projected on, so their neighbours' counts and shares take in part of that weight.", "The remaining notes are on the crystal's structure and ground state.", "r²SCAN+rVV10 puts Cu's and Ag's filled d levels too high, so such a compound's gap is typically 0.6 to 1.1 eV too narrow, and can close."], "structure": {"cell": {"a": 8.641, "b": 9.247, "c": 10.192, "alpha": 71.39, "beta": 67.25, "gamma": 81.55}, "sites": [["Ag", "2i", 0.0552, 0.3624, 0.4623], ["C", "2i", 0.1436, 0.684, 0.0213], ["C", "2i", 0.1405, 0.3483, 0.7843], ["C", "2i", 0.2017, 0.0214, 0.2078], ["C", "2i", 0.2577, 0.0662, 0.5936], ["C", "2i", 0.2851, 0.6098, 0.1716], ["C", "2i", 0.3045, 0.6666, 0.0213], ["C", "2i", 0.3029, 0.1046, 0.7779], ["C", "2i", 0.3299, 0.6682, 0.4909], ["C", "2i", 0.3387, 0.0035, 0.6955], ["C", "2i", 0.3449, 0.5459, 0.7094], ["C", "2i", 0.4153, 0.6637, 0.5844], ["O", "2i", 0.0554, 0.2856, 0.2157], ["O", "2i", 0.3188, 0.2741, 0.008], ["O", "2i", 0.322, 0.2326, 0.2568], ["N", "2i", 0.0391, 0.6381, 0.1656], ["N", "2i", 0.124, 0.5929, 0.2596], ["N", "2i", 0.1783, 0.1979, 0.6103], ["N", "2i", 0.2064, 0.2193, 0.7245], ["N", "2i", 0.2149, 0.5605, 0.5525], ["N", "2i", 0.2256, 0.4874, 0.6868], ["H", "2i", 0.0947, 0.7233, 0.9325], ["H", "2i", 0.1737, 0.3218, 0.8827], ["H", "2i", 0.2537, 0.0237, 0.508], ["H", "2i", 0.3374, 0.106, 0.8684], ["H", "2i", 0.3454, 0.7448, 0.382], ["H", "2i", 0.3664, 0.4986, 0.8125], ["H", "2i", 0.3796, 0.579, 0.2211], ["H", "2i", 0.4203, 0.6915, 0.927], ["H", "2i", 0.4138, 0.8999, 0.7078], ["H", "2i", 0.5154, 0.7345, 0.564], ["S", "2i", 0.2273, 0.2272, 0.1678], ["F", "2i", 0.1069, -0.0026, 0.1396], ["F", "2i", 0.1282, 0.9574, 0.3542], ["F", "2i", 0.351, 0.9503, 0.1605]], "relaxed_in": "r²SCAN+rVV10", "starting_structure": "a measured one from the Crystallography Open Database"}, "values": {"filled_shells": {"Ag 4d": {"electrons_per_atom": 9.9, "centre_eV": -1.31, "lower_mark_eV": -3.3, "upper_mark_eV": -0.1}, "C 2p": {"electrons_per_atom": 2.7, "centre_eV": -5.3, "lower_mark_eV": -10.1, "upper_mark_eV": -1.1}, "O 2p": {"electrons_per_atom": 4.8, "centre_eV": -3.52, "lower_mark_eV": -7.0, "upper_mark_eV": -1.4}, "N 2p": {"electrons_per_atom": 3.2, "centre_eV": -5.1, "lower_mark_eV": -10.4, "upper_mark_eV": -1.0}, "H 1s": {"electrons_per_atom": 0.7, "centre_eV": -6.65, "lower_mark_eV": -10.2, "upper_mark_eV": -4.5}, "S 3p": {"electrons_per_atom": 1.4, "centre_eV": -6.72, "lower_mark_eV": -10.5, "upper_mark_eV": -5.0}, "F 2p": {"electrons_per_atom": 5.1, "centre_eV": -6.57, "lower_mark_eV": -10.0, "upper_mark_eV": -4.7}}, "shares_within_0.3_eV_of_the_valence_band_top_percent": {"Ag 4d": 57, "N 2p": 19, "C 2p": 15, "O 2p": 1, "the rest": 8}, "shares_within_0.3_eV_of_the_conduction_band_bottom_percent": {"C 2p": 50, "N 2p": 39, "the rest": 10}, "shares_of_the_highest_filled_state_percent": {"Ag 4d": 52, "N 2p": 23, "C 2p": 18, "the rest": 7}, "shares_of_the_lowest_empty_state_percent": {"C 2p": 48, "N 2p": 37, "Ag 4d": 1, "H 1s": 1, "the rest": 14}}, "ground_state": {"method": "r²SCAN+rVV10", "program": "our DFT code", "energy_above_hull_meV_per_atom": 347, "magnetic_order": "none"}, "notes_on_the_results": {"notes": ["What a shell has below the lowest energy that is counted, as in the 2s bands of N, O and F, is left out, so its count can be short. That limit may run through a band here, so the marks and centres of C 2p, N 2p, H 1s, S 3p and F 2p may depend on it.", "The remaining notes are on the crystal's structure and ground state.", "Its volume ends 5% smaller than in the measured structure from which it began. The calculation leaves out thermal and zero-point expansion."]}, "run_times": {"this_property": ["Our DFT code, r²SCAN+rVV10 single point with density of states (70 atoms, 36 k-points, 294-point k-mesh for the density of states): 6.8 min on 16 vCPUs (Intel Xeon)."]}}